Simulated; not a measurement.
{"formula": "Au2Al", "space_group": "Pnma", "property": "relaxed structure and formation energy", "method": {"name": "r²SCAN", "program": "our DFT code", "known_error": "On alloys and other crystals with few anions or none in our tests, it missed measured formation enthalpies by 0.05 eV per atom and volumes by 1.5% on average. Its competing phases and elements may have used any of our builds. Put on one zero, their energies agreed within 0.13 meV per atom in nine of ten, but about one magnetic run in fifty ended in another state."}, "notes": ["A learned potential took the relaxation's first steps, and DFT finished it. No distortion of lower symmetry was looked for, except any that an order of spins or orbitals brings, so the crystal may be unstable against one.", "The values with spin–orbit coupling rest on a further run, with no atom moved. All the others leave it out. In our tests on six compounds, our DFT code and VASP differed by 0.01 eV per atom on average in the coupling's effect on the formation energy.", "The hull is built from a list of measured and predicted phases of these elements, in the same method. Most of those were relaxed by a learned potential and then loosely by DFT, which in a few left the potential's cell as it was.", "In our tests the cohesive energies of 22 transition metals missed by 0.4 eV per atom on average, and a compound carries its elements' errors in proportion.", "The states at the Fermi level are averaged over about 0.1 eV.", "A label such as Au1 counts that element's sites, in the structure's order.", "A crystal with this formula and space group has been made, but this one began from another, predicted structure, and needn't have the same arrangement of atoms.", "The formation energy is relative to fcc Au and fcc Al."], "caution": "Some of these results are doubtful; see the notes after them.", "structure": {"cell": {"a": 5.571, "b": 4.433, "c": 8.081}, "sites": [["Au", "4c", 0.0153, 0.25, 0.2026], ["Au", "4c", 0.1722, 0.25, 0.5706], ["Al", "4c", 0.2027, 0.25, 0.8984]], "relaxed_in": "r²SCAN", "before_relaxation": {"source": "a calculated one from the Alexandria database", "space_group": "Pnma", "cell": {"a": 5.694, "b": 4.421, "c": 8.172}, "sites": [["Au", "4c", 0.0091, 0.25, 0.2037], ["Au", "4c", 0.1733, 0.25, 0.575], ["Al", "4c", 0.207, 0.25, 0.9027]]}}, "values": {"formation_energy_eV_per_atom": -0.269, "energy_above_hull_meV_per_atom": 54, "cohesive_energy_eV_per_atom": 3.75, "band_gap_eV": 0.0, "states_at_fermi_level_per_eV_per_atom": 0.21, "unenhanced_sommerfeld_coefficient_mJ_per_K2_per_mol_of_atoms": 0.49, "density_g_per_cm3": 14.01, "volume_Å3_per_atom": 16.63, "magnetic_order": "none", "formation_energy_with_spin_orbit_eV_per_atom": -0.284, "band_gap_with_spin_orbit_eV": 0.0, "states_at_fermi_level_with_spin_orbit_per_eV_per_atom": 0.21, "dimensions_of_bonding": 3, "is_polar": false, "nearest_neighbours_Å": {"Au–Al": 2.63}, "neighbours": {"Au1": "5 Al (2 at 2.66, 1 at 2.67 and 2 at 3.14 Å) and 8 Au at 2.89 to 3.10 Å", "Au2": "5 Al at 2.63 to 2.97 Å and 8 Au at 2.92 to 3.15 Å", "Al": "10 Au at 2.63 to 3.14 Å"}, "shortest_distances_of_other_pairs_Å": {"Al–Al": 3.57}, "lowest_mixture_of_other_formulas": [{"formula": "Au7Al4", "space_group": "P2_1/m", "share_of_atoms": 0.667, "formation_energy_eV_per_atom": -0.349, "structure_is_from": "our own calculations"}, {"formula": "Au8Al3", "space_group": "R-3c", "share_of_atoms": 0.333, "formation_energy_eV_per_atom": -0.274, "structure_is_from": "the Materials Project"}], "energy_above_that_mixture_meV_per_atom": 54}, "measured": ["Measured on Au2Al (phase not stated): band gap 0 eV (metallic, no gap).", "Measured on AlAu2 (γ): formation enthalpy -104.7 kJ/mol, or -0.3617 eV/atom.", "Measured on AlAu2 (γ): formation enthalpy -104.7 kJ/mol."], "notes_on_the_results": {"notes": ["Another structure of this formula, one built by analogy in space group Cmc2_1, lies 51 meV per atom below the crystal. That structure has a formation energy of −0.320 eV per atom and 16.8 Å³ per atom, and is listed with 12 atoms in its primitive cell. On its own mesh of k-points, that structure's gap is zero in r²SCAN.", "Another structure of this formula, one from the Materials Project in space group Pnnm, lies 45 meV per atom below the crystal.", "No lower state came from starting with parallel spins."]}, "run_times": {"relaxation_and_ground_state": ["The learned potential PET-MAD, first guess at the structure, which DFT may not use (12 atoms): 14 s on 4 vCPUs (Intel Xeon).", "Our DFT code, r²SCAN single point, 4 runs (12 atoms): from 11 s (48 k-points, spin-polarised) to 27 s (180 k-points, spin-polarised, light settings) on 4 vCPUs, summing to 77 s.", "Our DFT code, r²SCAN single point (12 atoms, 450 k-points): 9 s on 16 vCPUs (Intel Xeon).", "Our DFT code, r²SCAN relaxation, 2 runs (12 atoms): 13 s (200 k-points, 9 steps) and 17 s (450 k-points, 5 steps) on 16 vCPUs (Intel Xeon).", "Our DFT code, r²SCAN single point with band energies (12 atoms, 224 k-points, bands at 212 k-points): 10 s on 16 vCPUs (AMD EPYC).", "Our DFT code, r²SCAN single point with density of states (12 atoms, 108 k-points, 864-point k-mesh for the density of states): 10 s on 16 vCPUs (AMD EPYC).", "Our DFT code, r²SCAN+SOC single point with density of states (12 atoms, 108 k-points, 864-point k-mesh for the density of states): 71 s on 16 vCPUs (Intel Xeon).", "Together these used 41 vCPU-minutes."]}}